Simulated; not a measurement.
{"formula": "La2Cu5Zn", "space_group": "Cmcm", "property": "orbital make-up of the electronic states", "method": {"name": "r²SCAN, with Löwdin's projections of the states", "program": "our DFT code", "known_error": "In our tests on 61 crystals, our DFT code and VASP agreed within 0.05 eV on a centre and 1 point on a share nine times in ten, but another choice of orbitals often changes a share by 10 to 60% of itself, and typically moves a centre by 0.1 eV, or by 0.3 for an early metal's d and 0.7 for a metal's p."}, "notes": ["Our DFT code projects the states on free atoms' orbitals, made orthogonal by Löwdin's method, and our own script averages over energy, so counts and shares are approximate.", "A shell's centre is the mean energy of the middle 80% of its filled states, over all its element's atoms, and its marks are the means around their 10% and 90% points. Its count includes its share of the bonds, so a formally empty shell has one too.", "In our tests against measurement (in arXiv:1505.05245 and arXiv:2007.11150), r²SCAN put the d states of Zn and Cd 1.6 to 3.2 eV too high.", "Energies are from the Fermi level, and states are counted down to −12 eV, or −17 for La 5d and Zn 3d. A shell may have gaps between its marks, so its centre is a mean and needn't be a level. Weight in a distant band can pull a mark far out, and the centre too.", "Densities of states are of both spins, and are converged to about 5%, except beside narrow peaks and in dips. Those at the Fermi level are averaged over about 0.1 eV, so beside a steep edge they take in its tail.", "The rest of the states lies in shells that aren't named, such as most elements' outer s, or in no orbital, as between the atoms. Most metals' empty p shells aren't projected on, so their neighbours' counts and shares take in part of that weight.", "The d shell of La is wide enough to take in part of the neighbours' states, so its weight in the filled states and at the Fermi level can be too high.", "The f shell of La is empty in the free atom, so its count is mixed in from other states, and its weight in the filled states and at the Fermi level depends much on the projection."], "structure": {"cell": {"a": 4.201, "b": 15.696, "c": 9.015}, "sites": [["La", "4a", 0, 0, 0], ["La", "4c", 0, 0.2114, 0.25], ["Cu", "4c", 0, 0.4013, 0.25], ["Cu", "8f", 0, 0.1747, 0.6153], ["Cu", "8f", 0, 0.3444, 0.5174], ["Zn", "4c", 0, 0.5614, 0.25]], "relaxed_in": "r²SCAN", "starting_structure": "a calculated one from the Alexandria database"}, "values": {"filled_shells": {"La 5d": {"electrons_per_atom": 2.6, "centre_eV": -2.37, "lower_mark_eV": -5.1, "upper_mark_eV": -0.3}, "La 4f": {"electrons_per_atom": 0.2, "centre_eV": -1.86, "lower_mark_eV": -4.2, "upper_mark_eV": -0.2}, "Cu 3d": {"electrons_per_atom": 9.7, "centre_eV": -3.11, "lower_mark_eV": -4.1, "upper_mark_eV": -2.2}, "Zn 3d": {"electrons_per_atom": 9.9, "centre_eV": -7.42, "lower_mark_eV": -7.5, "upper_mark_eV": -7.4}}, "states_at_the_fermi_level_per_eV_per_atom": 0.55, "mean_states_per_eV_per_atom_in_ranges_from_the_fermi_level": {"−1.5 to 0 eV": 0.45, "−0.3 to 0 eV": 0.48, "0 to 0.3 eV": 0.63, "0 to 1.5 eV": 0.69}, "shares_at_the_fermi_level_percent": {"La 5d": 49, "Cu 3d": 9, "La 4f": 5, "the rest": 36}, "states_at_the_fermi_level_per_eV_per_atom_of_its_element": {"La 5d": 1.08, "La 4f": 0.11, "Cu 3d": 0.08, "Zn 3d": 0.01}}, "ground_state": {"method": "r²SCAN", "program": "our DFT code", "energy_above_hull_meV_per_atom": 48, "magnetic_order": "none"}, "notes_on_the_results": {"notes": ["Within 1.5 eV of the Fermi level the density of states, per eV and atom and averaged over about 0.1 eV, is highest (0.84) at +0.45 eV. It stays above half of that from −0.62 to +1.48 eV. Within 1.5 eV of the Fermi level it is lowest (0.33) at −1.25 eV."]}, "run_times": {"this_property": ["Our DFT code, r²SCAN single point with density of states (16 atoms, 324 k-points, 2,048-point k-mesh for the density of states): 3.6 min on 16 vCPUs (Intel Xeon)."]}}